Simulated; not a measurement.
{"formula": "La2NiO4", "space_group": "I4/mmm", "property": "electronic permittivity and Born charges", "method": {"name": "HSE06 perturbation theory, with the ions held, on the structure from r²SCAN+U (U = 2.4 eV on Ni), in its magnetic order and averaged over that order's domains", "program": "dft", "known_error": "In our tests of HSE06 on 15 magnetic insulators, beside four in which it gave no value or didn't finish, the electronic permittivity was typically 6% from the measured one, and no crystal's mean error was much over 10%, except in two compounds of Eu, whose values were 20 and 51% too high."}, "notes": ["The indices and the reflectance, at normal incidence, hold well below the gap and above the vibrations, and the polarisability is by Clausius and Mossotti's relation. A single permittivity is a mean over directions, and the single index and the reflectance follow from the mean electronic permittivity. The principal indices are listed lowest first, and the birefringence is their spread.", "Tensors have x along a and y in the plane of a and b, and a Born tensor is that of the atom at its site's listed position, with a row for each direction of the field. An element's sites are numbered in the structure's order.", "The structure's stability wasn't tested in HSE06.", "The remaining notes are on the crystal's structure and ground state.", "A measured crystal that otherwise matches it is reported with a distortion to a lower symmetry, which the calculated one lacks.", "A real form can lie above another if it is made at high pressure or temperature. DFT can also misrank two forms, as r²SCAN puts rutile above anatase, and hcp Co above bcc.", "In our tests on oxides of divalent Mn or Ni, the gap in r²SCAN with a U was mostly too narrow, by up to 1.8 eV.", "r²SCAN+U can choose the wrong magnetic order, or give one to a crystal that really has none."], "caution": "The crystal's structure or ground state is in some doubt; see the notes after the results.", "values": {"electronic_permittivity": 4.67, "refractive_index": 2.16, "principal_refractive_indices": [2.127, 2.127, 2.227], "birefringence": 0.1, "reflectance_below_the_gap": 0.135, "electronic_polarisability_Å3_per_formula_unit": 12.4, "electronic_permittivity_tensor": [[4.52, 0, 0], [0, 4.52, 0], [0, 0, 4.96]], "born_charges_e": [{"site": "La", "mean": 4.16, "tensor": [[3.86, 0, 0], [0, 3.86, 0], [0, 0, 4.77]]}, {"site": "Ni", "mean": 1.78, "tensor": [[1.75, 0, 0], [0, 1.75, 0], [0, 0, 1.84]]}, {"site": "O1", "mean": -2.44, "tensor": [[-2.59, 0, 0], [0, -2.4, 0], [0, 0, -2.32]]}, {"site": "O2", "mean": -2.62, "tensor": [[-2.24, 0, 0], [0, -2.24, 0], [0, 0, -3.37]]}]}, "structure": {"cell": {"a": 3.887, "c": 12.509}, "sites": [["La", "4e", 0, 0, 0.3637], ["Ni", "2a", 0, 0, 0], ["O", "4c", 0, 0.5, 0], ["O", "4e", 0, 0, 0.1776]], "relaxed_in": "r²SCAN+U (U = 2.4 eV on Ni)", "starting_structure": "a calculated one from the Materials Project"}, "ground_state": {"method": "r²SCAN+U", "program": "dft", "energy_above_hull_meV_per_atom": 16, "magnetic_order": "antiferromagnetic"}, "notes_on_the_results": {"notes": ["The remaining notes are on the crystal's structure and ground state.", "Another structure of this formula, a measured one (COD 1006044) in space group Cmce, lies 6 meV per atom below the crystal."]}, "run_times": {"this_property": ["HSE06 single point (14 atoms, 36 k-points, spin-polarised): 65 s on 16 vCPUs (AMD EPYC).", "HSE06 DFPT permittivity and Born charges with their ground state (14 atoms, 36 k-points, spin-polarised): 6.6 min on 16 vCPUs (AMD EPYC).", "Together these used 2.1 vCPU-hours."]}}